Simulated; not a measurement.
{"formula": "CaIn2SnCl6", "space_group": "R3", "property": "spin–orbit splittings at the band edges", "method": {"name": "r²SCAN with spin–orbit coupling", "program": "dft", "known_error": "In our tests on 11 semiconductors with no atom heavier than tellurium, r²SCAN's split-off energies were typically 5% under the measured ones (in Carrier and Wei, arXiv:cond-mat/0403409), while its gaps are usually too narrow, and its spin splittings have had only one test against measurement (Sakano et al., arXiv:1205.3005)."}, "notes": ["The bands, and so the gap, were made self-consistent with spin–orbit coupling, with no atom moved.", "Coordinates of k are in the reciprocal axes of the conventional cell.", "The remaining notes are on the crystal's structure and ground state.", "The gap of a halide in r²SCAN+rVV10 is typically 25 to 35% too narrow, by our tests."], "values": {"r²SCAN_gap_without_the_coupling_eV": 3.2, "r²SCAN_gap_with_the_coupling_eV": 3.16, "valence_top_at": "zone-boundary point k = (0, 0, 1.5)", "conduction_bottom_at": "near k = (0, 0.1, 1.49)", "valence_spin_splitting_meV": 0, "valence_spin_splitting_coefficient_α_eV_Å": "under 0.05", "conduction_spin_splitting_meV": 16, "conduction_spin_splitting_coefficient_α_eV_Å": 0.09}, "structure": {"cell": {"a": 7.736, "c": 17.038}, "sites": [["Ca", "3a", 0, 0, 0], ["In", "3a", 0, 0, 0.2366], ["In", "3a", 0, 0, 0.7373], ["Sn", "3a", 0, 0, 0.4959], ["Cl", "9b", 0.0222, 0.5907, 0.2631], ["Cl", "9b", 0.0521, 0.4234, 0.7716]], "relaxed_in": "r²SCAN+rVV10", "starting_structure": "a calculated one from the Alexandria database"}, "ground_state": {"method": "r²SCAN+rVV10", "program": "dft", "energy_above_hull_meV_per_atom": 73, "magnetic_order": "none"}, "notes_on_the_results": {"notes": ["Without the coupling, neither edge is a threefold level that lies clear of the other bands, so no split-off energy is given.", "Spins at the valence edge: the band's two branches lie within 1 meV of each other. Near the zone-boundary point k = (0, 0, 1.5) they have no splitting that is linear in k, or one with a coefficient under 0.05 eV Å. The fit gives about 0.012, which is too small to be resolved here.", "Spins at the conduction edge: the band's two branches lie 16 meV apart. The edge lies 0.091 Å⁻¹ from the zone-boundary point k = (0, 0, 1.5), where time reversal makes them meet, and 4.2 meV lower than the band there. Near that point they part by 2αk, with a linear coefficient α of 0.09 eV Å across [0 0 1] and next to nothing along it. The spins circle round the point at right angles to k, in Rashba's pattern. Their component along any one axis makes up at most 50% of their squared length, with each direction of k weighted by its splitting squared. Rashba's pattern makes up 94% of the spins' squared length, with the same weights."]}, "run_times": {"this_property": ["r²SCAN single point, 2 runs (10 atoms): 13 s (50 k-points) and 23 s (5×5×5 k-mesh) on 4 vCPUs (Intel Xeon).", "r²SCAN single point with band energies, 2 runs (10 atoms, 50 k-points): 11 s (bands at 3 k-points) and 31 s (bands at 48 k-points) on 4 vCPUs (Intel Xeon).", "r²SCAN+SOC single point with band energies (10 atoms, 50 k-points, with a search for the band edges over many further k-points): 42 s on 16 vCPUs (Intel Xeon).", "Together these used 16 vCPU-minutes."]}}